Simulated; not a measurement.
{"formula": "Rb3NaRu2O8", "space_group": "P-3m1", "property": "electronic permittivity and Born charges", "method": {"name": "HSE06 perturbation theory, with the ions held, on the structure from r²SCAN, in its magnetic order and averaged over that order's domains", "program": "dft", "known_error": "In our tests of HSE06 on 15 magnetic insulators, beside four in which it gave no value or didn't finish, the electronic permittivity was typically 6% from the measured one, and no crystal's mean error was much over 10%, except in two compounds of Eu, whose values were 20 and 51% too high, but no tested crystal had a moment on a 4d or 5d metal."}, "notes": ["The indices and the reflectance, at normal incidence, hold well below the gap and above the vibrations, and the polarisability is by Clausius and Mossotti's relation. A single permittivity is a mean over directions, and the single index and the reflectance follow from the mean electronic permittivity. The principal indices are listed lowest first, and the birefringence is their spread.", "Tensors have x along a and y in the plane of a and b, and a Born tensor is that of the atom at its site's listed position, with a row for each direction of the field. An element's sites are numbered in the structure's order.", "The structure's stability wasn't tested in HSE06.", "The remaining notes are on the crystal's structure and ground state.", "r²SCAN can choose the wrong magnetic order, or give one to a crystal that really has none."], "caution": "Some of these results are doubtful; see the notes after them.", "structure": {"cell": {"a": 6.053, "c": 7.913}, "sites": [["Rb", "1a", 0, 0, 0], ["Rb", "2d", "1/3", "2/3", 0.3469], ["Na", "1b", 0, 0, 0.5], ["Ru", "2d", "1/3", "2/3", 0.7821], ["O", "2d", "1/3", "2/3", 1.0025], ["O", "6i", 0.1771, 0.8229, 0.6935]], "relaxed_in": "r²SCAN", "starting_structure": "a calculated one from the Materials Project"}, "values": {"electronic_permittivity": 2.85, "refractive_index": 1.69, "principal_refractive_indices": [1.677, 1.677, 1.709], "birefringence": 0.032, "reflectance_below_the_gap": 0.065, "electronic_polarisability_Å3_per_formula_unit": 22.8, "electronic_permittivity_tensor": [[2.81, 0, 0], [0, 2.81, 0], [0, 0, 2.92]], "born_charges_e": [{"site": "Rb1", "mean": 1.24, "tensor": [[1.36, 0, 0], [0, 1.36, 0], [0, 0, 1.01]]}, {"site": "Rb2", "mean": 1.26, "tensor": [[1.15, 0, 0], [0, 1.15, 0], [0, 0, 1.49]]}, {"site": "Na", "mean": 1.53, "tensor": [[1.55, 0, 0], [0, 1.55, 0], [0, 0, 1.49]]}, {"site": "Ru", "mean": 3.22, "tensor": [[3.08, 0, 0], [0, 3.08, 0], [0, 0, 3.5]]}, {"site": "O1", "mean": -1.37, "tensor": [[-0.73, 0, 0], [0, -0.73, 0], [0, 0, -2.66]]}, {"site": "O2", "mean": -1.5, "tensor": [[-1.96, 0.53, -0.53], [0.53, -1.35, 0.3], [-0.41, 0.23, -1.19]]}]}, "ground_state": {"method": "r²SCAN", "program": "dft", "energy_above_hull_meV_per_atom": 1, "magnetic_order": "antiferromagnetic"}, "notes_on_the_results": {"notes": ["Where the gap without exact exchange is narrow or closed, as it is here, HSE06's electronic permittivity can be far off.", "The remaining notes are on the crystal's structure and ground state.", "Without a U, the gap in r²SCAN of a compound with moments on an open d shell can be several times too narrow.", "The ground state leaves out spin–orbit coupling, which is strong on Ru, and can change or remove the moments, and with them the order and any gap."]}, "run_times": {"this_property": ["HSE06 single point (28 atoms, 18 k-points, spin-polarised): 63 s on 16 vCPUs (Intel Xeon).", "HSE06 DFPT permittivity and Born charges with their ground state (28 atoms, 18 k-points, further k-points of its own for the field's response, spin-polarised): 18 min on 32 vCPUs (Intel Xeon).", "Together these used 9.9 vCPU-hours."]}}